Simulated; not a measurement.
{"formula": "Ba6Al4(B6O13)(B6O14)(BO3)2", "space_group": "P-1", "property": "relaxed structure and ground state", "method": {"name": "PBEsol", "program": "dft", "in_general": "The crystal is relaxed with density functional theory in a plane-wave PAW code, using PBEsol, a GGA functional, with spin. DFT starts from a learned potential's guess (PET-MAD or PET-OMat) where that lies near the starting structure, and from the starting structure too where the guess goes far. A few collinear magnetic orders are tried wherever a moment survives, and the relaxation keeps the starting symmetry unless such an order lowers it. All this is at 0 K, for perfectly ordered crystals, without zero-point energy, spin–orbit coupling, a Hubbard U or long-range dispersion forces."}, "structure": {"cell": {"a": 7.021, "b": 13.874, "c": 14.671, "alpha": 86.43, "beta": 89.21, "gamma": 83.7}, "sites": [["Ba", "2i", 0.0474, 0.1458, 0.2427], ["Ba", "2i", 0.0551, 0.6394, 0.2415], ["Ba", "2i", 0.2062, 0.9048, 0.4529], ["Ba", "2i", 0.2128, 0.4084, 0.4524], ["Ba", "2i", 0.4239, 0.8881, 0.1759], ["Ba", "2i", 0.4337, 0.3922, 0.1718], ["Al", "2i", 0.0506, 0.5931, 0.9661], ["Al", "2i", 0.0625, 0.1777, 0.9569], ["Al", "2i", 0.2819, 0.6407, 0.6269], ["Al", "2i", 0.2889, 0.139, 0.6277], ["B", "2i", -0.0028, 0.6092, 0.7704], ["B", "2i", 0.0088, 0.1134, 0.7732], ["B", "2i", 0.1537, 0.6717, 0.4446], ["B", "2i", 0.1572, 0.17, 0.4464], ["B", "2i", 0.2291, 0.3673, 0.9322], ["B", "2i", 0.251, 0.863, 0.9237], ["B", "2i", 0.4162, 0.4446, 0.6463], ["B", "2i", 0.4215, 0.1181, 0.0341], ["B", "2i", 0.4259, 0.6265, 0.0341], ["B", "2i", 0.4284, 0.9432, 0.6463], ["B", "2i", 0.4272, 0.7253, 0.3392], ["B", "2i", 0.4276, 0.2284, 0.3391], ["B", "2i", 0.4759, 0.3731, 0.8028], ["B", "2i", 0.4985, 0.1266, 0.1999], ["O", "2i", 0.0513, 0.3642, 0.1411], ["O", "2i", 0.0511, 0.8468, 0.1434], ["O", "2i", 0.0655, 0.8581, 0.9455], ["O", "2i", 0.0674, 0.5936, 0.4241], ["O", "2i", 0.0752, 0.0919, 0.422], ["O", "2i", 0.0772, 0.3032, 0.9624], ["O", "2i", 0.096, 0.9503, 0.2635], ["O", "2i", 0.1093, 0.4508, 0.2713], ["O", "2i", 0.1163, 0.4614, 0.9495], ["O", "2i", 0.1458, 0.6543, 0.7277], ["O", "2i", 0.1679, 0.1496, 0.7326], ["O", "2i", 0.1616, 0.197, 0.5356], ["O", "2i", 0.1699, 0.7022, 0.5319], ["O", "2i", 0.2241, 0.73, 0.3724], ["O", "2i", 0.2303, 0.2318, 0.3782], ["O", "2i", 0.289, 0.6267, 0.9699], ["O", "2i", 0.2977, 0.1173, 0.9643], ["O", "2i", 0.2902, 0.3524, 0.8395], ["O", "2i", 0.3067, 0.8607, 0.834], ["O", "2i", 0.3406, 0.5209, 0.5904], ["O", "2i", 0.349, 0.0192, 0.5917], ["O", "2i", 0.3736, 0.1031, 0.1244], ["O", "2i", 0.3937, 0.5993, 0.1251], ["O", "2i", 0.388, 0.8713, 0.9903], ["O", "2i", 0.396, 0.35, 0.9945], ["O", "2i", 0.4081, 0.2117, 0.2404], ["O", "2i", 0.4203, 0.7086, 0.2409], ["O", "2i", 0.4459, 0.8518, 0.6142], ["O", "2i", 0.4529, 0.355, 0.6108], ["O", "2i", 0.4532, 0.4588, 0.7362], ["O", "2i", 0.489, 0.958, 0.7334], ["O", "2i", 0.4914, 0.819, 0.3527], ["O", "2i", 0.5036, 0.6788, 0.6513]], "relaxed_in": "PBEsol", "starting_structure": "a measured one from the Crystallography Open Database", "before_relaxation": {"space_group": "P-1", "cell": {"a": 7.007, "b": 13.88, "c": 14.702, "alpha": 86.48, "beta": 88.99, "gamma": 83.46}, "sites": [["Ba", "2i", 0.0414, 0.1458, 0.2423], ["Ba", "2i", 0.0496, 0.6409, 0.242], ["Ba", "2i", 0.2122, 0.9055, 0.4539], ["Ba", "2i", 0.2159, 0.408, 0.4531], ["Ba", "2i", 0.428, 0.8879, 0.175], ["Ba", "2i", 0.4365, 0.3904, 0.172], ["Al", "2i", 0.0504, 0.5927, 0.965], ["Al", "2i", 0.0606, 0.1786, 0.9574], ["Al", "2i", 0.2824, 0.6418, 0.6267], ["Al", "2i", 0.2862, 0.1408, 0.6279], ["B", "2i", 0.0008, 0.6096, 0.7693], ["B", "2i", 0.009, 0.1146, 0.7731], ["B", "2i", 0.1579, 0.671, 0.4459], ["B", "2i", 0.1603, 0.1692, 0.4467], ["B", "2i", 0.2328, 0.3674, 0.932], ["B", "2i", 0.2532, 0.8631, 0.9257], ["B", "2i", 0.4165, 0.4451, 0.6478], ["B", "2i", 0.4184, 0.1189, 0.0344], ["B", "2i", 0.4239, 0.6253, 0.0346], ["B", "2i", 0.4251, 0.9444, 0.6487], ["B", "2i", 0.4297, 0.7249, 0.3384], ["B", "2i", 0.431, 0.2268, 0.3397], ["B", "2i", 0.4791, 0.3731, 0.8033], ["B", "2i", 0.4978, 0.1275, 0.1992], ["O", "2i", 0.0455, 0.3628, 0.1416], ["O", "2i", 0.0495, 0.8474, 0.1429], ["O", "2i", 0.0704, 0.8541, 0.9475], ["O", "2i", 0.0718, 0.5944, 0.4251], ["O", "2i", 0.0781, 0.0927, 0.4229], ["O", "2i", 0.0804, 0.3062, 0.963], ["O", "2i", 0.0959, 0.9496, 0.2626], ["O", "2i", 0.1057, 0.45, 0.2699], ["O", "2i", 0.1167, 0.4602, 0.9514], ["O", "2i", 0.1481, 0.6542, 0.7271], ["O", "2i", 0.1618, 0.1524, 0.731], ["O", "2i", 0.1637, 0.197, 0.5353], ["O", "2i", 0.1713, 0.7014, 0.5326], ["O", "2i", 0.2299, 0.7291, 0.3744], ["O", "2i", 0.2335, 0.2306, 0.3796], ["O", "2i", 0.2888, 0.6241, 0.9712], ["O", "2i", 0.2939, 0.117, 0.9666], ["O", "2i", 0.2939, 0.3541, 0.84], ["O", "2i", 0.3095, 0.8564, 0.8363], ["O", "2i", 0.3438, 0.5227, 0.5926], ["O", "2i", 0.3489, 0.0215, 0.5949], ["O", "2i", 0.373, 0.1035, 0.1245], ["O", "2i", 0.3898, 0.5997, 0.1251], ["O", "2i", 0.3916, 0.869, 0.9908], ["O", "2i", 0.3989, 0.3515, 0.9935], ["O", "2i", 0.407, 0.2103, 0.2415], ["O", "2i", 0.4196, 0.7079, 0.2417], ["O", "2i", 0.4431, 0.8547, 0.616], ["O", "2i", 0.448, 0.356, 0.6131], ["O", "2i", 0.4587, 0.4586, 0.7366], ["O", "2i", 0.4843, 0.9577, 0.7363], ["O", "2i", 0.4966, 0.8169, 0.3523], ["O", "2i", 0.4998, 0.6813, 0.6508]]}}, "values": {"volume_Å3_per_atom": 12.44, "density_g_per_cm3": 3.77, "formation_energy_eV_per_atom": -2.806, "band_gap_eV": 4.58, "least_direct_gap_eV": 4.58, "magnetic_order": "none"}, "measured": ["The calculation began from the structure of COD 1560698 (Chen et al., Journal of Solid State Chemistry, 2016, doi:10.1016/j.jssc.2016.10.014)."], "notes_on_the_results": {"notes": ["Relaxed Ba₆Al₄(B₆O₁₃)(B₆O₁₄)(BO₃)₂: space group P-1, 114 atoms in the primitive cell, 12.44 Å³ per atom, 3.77 g/cm³", "Neighbours: Ba1 has 9 O at 2.69 to 3.30 Å [1 more O at 3.42 Å]. Ba2 has 9 O at 2.61 to 3.21 Å [2 more O at 3.49 to 3.58 Å]. Ba3 has 10 O (9 at 2.67 to 3.07 and 1 at 3.45 Å) [3 more O at 3.97 to 3.98 Å]. Ba4 has 10 O at 2.66 to 3.43 Å [2 more O at 3.88 to 3.95 Å]. Ba5 has 9 O at 2.61 to 3.16 Å [1 more O at 3.72 Å]. Ba6 has 9 O (8 at 2.66 to 2.90 and 1 at 3.30 Å) [1 more O at 3.78 Å]. Al1 has 5 O at 1.78 to 1.96 Å. Al2, Al3 and Al4 have 4 O at 1.73 to 1.78 Å [AlO₄ tetrahedron, angles 103 to 118°]. B1, B2, B3, B4, B6, B7, B8, B9 and B10 have 3 O at 1.34 to 1.41 Å. B5, B11, B12, B13 and B14 have 4 O at 1.44 to 1.51 Å. O1, O2, O20 and O21 have 1 B at 1.36 to 1.41 Å, 1 Al at 1.75 to 1.78 Å (B–O–Al 124 to 135°) and 2 Ba (1 at 2.79 to 2.91 and 1 at 3.13 to 3.45 Å). O3, O16 and O17 have 1 B at 1.34 to 1.35 Å, 1 Al at 1.75 to 1.79 Å (B–O–Al 127 to 137°) and 1 Ba at 2.82 to 2.89 Å. O4, O5, O7 and O8 have 1 B at 1.35 to 1.36 Å and 3 Ba at 2.61 to 2.91 Å. O6 has 1 B at 1.51 Å, 2 Al at 1.76 and 1.96 Å and 1 Ba at 3.17 Å. O9 has 1 B at 1.48 Å and 2 Al at 1.87 Å. O10, O11, O12 and O13 have 1 B at 1.38 to 1.40 Å, 1 Al at 1.73 to 1.76 Å (B–O–Al 129 to 136°) and 2 Ba at 3.01 to 3.30 Å. O14, O15, O22, O23, O26 and O27 have 2 B at 1.37 to 1.50 Å (120 to 129° apart) and 2 Ba at 2.61 to 3.01 Å. O18, O19, O24, O25, O28, O29, O30 and O31 have 2 B at 1.37 to 1.49 Å (117 to 125° apart) and 1 Ba at 2.70 to 2.93 Å. O32 and O33 have 1 B at 1.44 to 1.45 Å, 1 Al at 1.74 to 1.75 Å (B–O–Al 135°) and 2 Ba at 2.68 to 2.74 Å. The shortest Al–Al distance is 2.87 Å, Ba–B 3.12 Å, Ba–Al 3.52 Å and Ba–Ba 3.99 Å.", "Formation energy: −2.806 eV per atom, from bcc Ba (space group Im-3m), fcc Al (space group Fm-3m), α-rhombohedral B (space group R-3m) and O₂ molecules.", "Magnetism: no moments survive from a start with parallel spins.", "Band gap (PBEsol): 4.58 eV, direct, at Γ."]}, "run_times": {"this_calculation": ["The learned potential PET-MAD, first guess at the structure, which DFT may not use (114 atoms): 1.8 min on 4 vCPUs (AMD EPYC).", "PBEsol single point, 2 runs (114 atoms): 34 s (8 k-points, spin-polarised) and 53 s (32 k-points) on 16 vCPUs (AMD EPYC).", "PBEsol relaxation (114 atoms, 8 k-points, 8 steps): 43 s on 16 vCPUs (AMD EPYC).", "PBEsol single point with band energies, 2 runs (114 atoms, 8 k-points): 23 s (bands at 7 k-points) and 1.8 min (bands at 42 k-points) on 16 vCPUs (AMD EPYC).", "Together these used 76 vCPU-minutes."]}}